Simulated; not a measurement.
{"formula": "Tl2SnCl4F2", "space_group": "C2/m", "property": "effective masses", "method": {"name": "r²SCAN+rVV10 without spin–orbit coupling or phonons, as the bare bands' conductivity masses, averaged over each edge's carriers at 300 K", "program": "The DFT code and BoltzTraP2 26.3.1", "known_error": "In our tests against HSE06 with spin–orbit coupling, r²SCAN's mean masses were 8% off for the electrons of 12 semiconductors and 13% off for the holes of nine, which were mostly too light."}, "notes": ["A carrier's mass is the harmonic mean over directions.", "The distance to the next band is the least at one k-point, among the states within 0.1 eV of the edge.", "Coordinates of k are in the reciprocal axes of the conventional cell.", "The remaining notes are on the crystal's structure and ground state.", "Without spin–orbit coupling, the gap in r²SCAN+rVV10 of a halide of Tl or Pb is typically about 10% too narrow."], "structure": {"cell": {"a": 8.996, "b": 9.866, "c": 6.672, "beta": 132.53}, "sites": [["Tl", "4g", 0, 0.2125, 0], ["Sn", "2c", 0, 0, 0.5], ["Cl", "4h", 0, 0.2475, 0.5], ["Cl", "4i", 0.2914, 0, 0.9874], ["F", "4i", 0.1708, 0, 0.412]], "relaxed_in": "r²SCAN+rVV10", "starting_structure": "a calculated one, made by putting other elements into a structure from the Materials Project or the Crystallography Open Database and relaxing it with the learned potential PET-OMat"}, "values": {"electron_mass_mₑ": 0.83, "electron_masses_by_direction_mₑ": {"along b": 0.65, "normal to the ab plane": 0.72, "along a": 1.5}, "electron_density_of_states_mass_mₑ": 0.86, "effective_density_of_conduction_states_at_300_K_per_cm3": 2e+19, "conduction_bottom_at": "Γ", "distance_to_the_next_conduction_band_eV": 2.48, "hole_mass_mₑ": 0.84, "hole_masses_by_direction_mₑ": {"at 14° from c": 0.63, "at 14° from the normal to the bc plane": 0.79, "along b": 1.4}, "hole_density_of_states_mass_mₑ": 0.84, "effective_density_of_valence_states_at_300_K_per_cm3": 1.9e+19, "valence_top_at": "zone-boundary point k = (1, 0, −0.5)", "distance_to_the_next_valence_band_eV": 0.11}, "ground_state": {"method": "r²SCAN+rVV10", "program": "dft", "energy_above_hull_meV_per_atom": 19, "magnetic_order": "none"}, "run_times": {"this_property": ["r²SCAN+rVV10 single point with band energies, 5 runs (9 atoms, 48 k-points): from 5 s (bands at 76 k-points) to 27 s (bands at 320 k-points) on 16 vCPUs (Intel Xeon), summing to 83 s.", "BoltzTraP2, band interpolation and Boltzmann transport (9 atoms, 3 bands, 595 irreducible k-points): 5 s on 4 vCPUs (AMD EPYC).", "Together these used 22 vCPU-minutes."]}}